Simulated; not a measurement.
{"material": "HfO2 with Mg on 3.12% of the cation sites and Mo on 3.12% of the cation sites, stress-free", "wanted": "its permittivity, stiffness and piezoelectric constants", "series": ["Fluorite oxides with 1 Mg on cation sites and 1 Mo on cation sites, in a cell of 32 formula units, stress-free: the host changes", "HfO2 with 1 X on cation sites and 1 Mo on cation sites, in a cell of 32 formula units, stress-free: the element X changes", "HfO2 with n Mg on cation sites and n Mo on cation sites, in a cell of 32 formula units, stress-free: the number n changes"], "method": "Plane-wave PAW DFT in our DFT code, at 0 K, in a neutral periodic cell of 32 formula units, Hf30MgMoO64, with a smooth cutoff centred at 570 eV (510 in HSE06). Structures were searched with the learned potential PET-MAD, and relaxed on the forces of r²SCAN+rVV10. The cations are in one fixed quasi-random arrangement. The search for the tetragonal phase leans against forms in which Hf and Zr lose their eighth bond, so such a form can lie lower. The cell's edges are relaxed and its angles held, but for the monoclinic one. Values in r²SCAN, PBEsol, LDA and HSE06 are each relaxed again in that functional, on its own lattice. Gaps are between the last filled and the first empty level on four k-points that include Γ, after a search for lower electronic states. Optical permittivities and Born charges are by perturbation theory, on k-points that our DFT code refines. The ions' harmonic response, the stiffness and the Berry phases are by finite differences on the k-point (¼, ¼, ¼), and in HSE06 on those four points.", "definitions": "Permittivities are relative and at fixed strain, stiffnesses are at fixed field, and piezoelectric constants are the proper ones. All are those of one domain, with no part from moving walls, hopping defects or a change of phase. Axes 1, 2 and 3 are x, y and z, which lie along or near each cell's a, b and c. In the polar phase a is the long axis, and c points along the polarisation as counted from the fluorite structure. The tetragonal phase has a cell like the fluorite's, and its fourfold axis is that of its largest shift, which is usually a. d33f is along c, with the plane across it clamped. A mean is a third of the trace. The effective polar frequency is that at which one vibration with all the Born charges' strength would give the ions' part of the permittivity. The shifts are means along axis 3, for a field or a strain along it, and linearity is tested only there. Coordinations are Hoppe's effective ones.", "known_errors": ["Mean errors of r²SCAN+rVV10 against measurements at room temperature, with marks that were set beforehand: monoclinic and polar fluorites' static permittivity, 17% on 4 values (mark 25%); bulk yttria-stabilised zirconia's static permittivity, 21% on 4 values (mark 20%) and 44% on 1 change with doping, which misses; doped tetragonal and cubic films' static permittivity, 41% on 6 values (mark 25%), which misses; yttria-stabilised zirconia's optical permittivity, 9% on 1 value (mark 10%).", "For HfO2 and its alloys alone, the sizes were off by these amounts: static permittivity −31 to +145% (8 values).", "For ZrO2 and its alloys alone, the sizes were off by these amounts: static permittivity −11 to +27% (6 values); optical permittivity +9% (1 value).", "Laboratories differ by up to about half on these permittivities. Stiffnesses, piezoelectric constants, strained films and uncompensated vacancies weren't checked against measurements.", "Against denser k-meshes, in one or two doped cells, the semilocal permittivities, stiffnesses and e33 moved by 0.2% at most, and the shears' e by under 2%, but the one k-point splits tetragonal HfO2's two equal principal values by up to 6%.", "In 16 polar cells VASP, along our DFT code's patterns of shifts, differed on average by 2.9% in the ions' part of ε33, 3.7% in e33 and 0.6% in C33.", "In 3 doped hafnias, the standard deviation between two or three quasi-random arrangements was 0 to 2% in the monoclinic phase's mean static permittivity, 1 to 5% in the polar one's, 18 to 39% in the tetragonal one's and 7 to 43% in e33.", "In 5 doped zirconias, the standard deviation between two or three quasi-random arrangements was 0 to 1% in the monoclinic phase's mean static permittivity, 1 to 10% in the polar one's, 2 to 7% in the tetragonal one's and 3 to 32% in e33."], "doubts": ["Some of these results are doubtful; see the notes after them."], "phases": {"polar orthorhombic (Pca2₁)": {"mean_static_permittivity": {"r²SCAN+rVV10": 22.2, "r²SCAN": 23.1, "PBEsol": 23.6, "LDA": 22.2, "HSE06": 22.6}, "static_permittivity_11_22_33": {"r²SCAN+rVV10": [19.7, 23.7, 23.2], "r²SCAN": [20.2, 24.8, 24.5], "PBEsol": [21.1, 25.6, 24.2], "LDA": [20.0, 24.2, 22.3], "HSE06": [19.3, 24.0, 24.5]}, "mean_optical_permittivity": {"r²SCAN+rVV10": 4.85, "r²SCAN": 4.81, "PBEsol": 5.28, "LDA": 5.31, "HSE06": 4.48}, "e33_C_per_m2": {"r²SCAN+rVV10": -1.47, "r²SCAN": -1.46, "PBEsol": -1.41, "LDA": -1.48, "HSE06": -1.61}, "e31_C_per_m2": {"r²SCAN+rVV10": -2.06, "r²SCAN": -2.58, "PBEsol": -2.01, "LDA": -1.55, "HSE06": -2.91}, "e32_C_per_m2": {"r²SCAN+rVV10": -1.58, "r²SCAN": -1.69, "PBEsol": -1.53, "LDA": -1.41, "HSE06": -1.77}, "e15_C_per_m2": {"r²SCAN+rVV10": -0.31, "r²SCAN": -0.4, "PBEsol": -0.3, "LDA": -0.2, "HSE06": -0.46}, "e24_C_per_m2": {"r²SCAN+rVV10": 0.66, "r²SCAN": 0.64, "PBEsol": 0.7, "LDA": 0.73, "HSE06": 0.53}, "d33_pm_per_V": {"r²SCAN+rVV10": -2.0, "r²SCAN": -1.7, "PBEsol": -1.9, "LDA": -2.4, "HSE06": -2.0}, "d31_pm_per_V": {"r²SCAN+rVV10": -4.3, "r²SCAN": -6.7, "PBEsol": -4.4, "LDA": -2.4, "HSE06": -8.5}, "d32_pm_per_V": {"r²SCAN+rVV10": -1.8, "r²SCAN": -1.7, "PBEsol": -1.8, "LDA": -1.7, "HSE06": -1.5}, "d15_pm_per_V": {"r²SCAN+rVV10": -3.3, "r²SCAN": -4.8, "PBEsol": -3.4, "LDA": -2.1, "HSE06": -5.7}, "d24_pm_per_V": {"r²SCAN+rVV10": 7.1, "r²SCAN": 7.0, "PBEsol": 8.1, "LDA": 8.0, "HSE06": 5.7}, "d33f_pm_per_V": {"r²SCAN+rVV10": -3.75, "r²SCAN": -3.73, "PBEsol": -3.74, "LDA": -3.78, "HSE06": -4.11}, "C11_C22_C33_GPa": {"r²SCAN+rVV10": [375, 401, 393], "r²SCAN": [336, 396, 393], "PBEsol": [359, 382, 376], "LDA": [407, 404, 391], "HSE06": [308, 397, 394]}, "C23_C13_C12_GPa": {"r²SCAN+rVV10": [128, 106, 142], "r²SCAN": [124, 92, 124], "PBEsol": [124, 106, 138], "LDA": [135, 126, 161], "HSE06": [121, 79, 113]}, "C44_C55_C66_GPa": {"r²SCAN+rVV10": [93, 92, 133], "r²SCAN": [91, 84, 126], "PBEsol": [86, 86, 124], "LDA": [91, 96, 136], "HSE06": [93, 80, 123]}, "Hill_bulk_and_shear_moduli_GPa": {"r²SCAN+rVV10": [213, 115], "r²SCAN": [199, 110], "PBEsol": [205, 107], "LDA": [227, 115], "HSE06": [189, 109]}, "gap_eV": {"r²SCAN+rVV10": 1.97, "r²SCAN": 2.01, "PBEsol": 1.73, "LDA": 1.71, "HSE06": 3.22}, "lattice_constants_A": {"r²SCAN+rVV10": [5.227, 5.009, 5.039], "r²SCAN": [5.246, 5.022, 5.055], "PBEsol": [5.224, 5.01, 5.038], "LDA": [5.176, 4.969, 4.993], "HSE06": [5.248, 5.026, 5.058]}, "what_explains_them_in_r²SCAN+rVV10": {"volume_per_cation_site_A3": 32.98, "density_g_per_cm3": 10.224, "by_element": {"Mg": {"coordination": 6.3, "bond_A": 2.157, "bader_charge_e": 1.78, "mean_born_charge_e": 2.42, "shift_against_O_pm_per_MV_per_cm": 0.96, "shift_against_O_pm_per_percent_of_strain": -1.36}, "Hf": {"coordination": 6.7, "bond_A": 2.127, "bader_charge_e": 2.73, "mean_born_charge_e": 5.22, "shift_against_O_pm_per_MV_per_cm": 0.73, "shift_against_O_pm_per_percent_of_strain": -1.03}, "Mo": {"coordination": 6.2, "bond_A": 1.965, "bader_charge_e": 2.85, "mean_born_charge_e": 6.37, "shift_against_O_pm_per_MV_per_cm": 0.79, "shift_against_O_pm_per_percent_of_strain": -1.3}, "O": {"coordination": 3.4, "bond_A": 2.119, "bader_charge_e": -1.35, "mean_born_charge_e": -2.58}}, "largest_shear_stress_that_the_held_shape_leaves_GPa": 0.5, "anions'_mean_polar_shift_A": 0.282, "effective_polar_frequency_per_cm": 304, "ions'_part_of_the_permittivity_33": {"linear": 18.4, "between fields of ±1 MV/cm": 18.4}, "with_the_ions_clamped": {"e33_C_per_m2": 0.62, "C33_GPa": 453}, "ions'_part_of_e33_C_per_m2": {"linear": -2.09, "between strains of ±0.5%": -2.09}}}, "tetragonal (P4₂/nmc)": {"mean_static_permittivity": {"r²SCAN+rVV10": 54.8, "r²SCAN": 49.5, "PBEsol": 50.8, "LDA": 50.3, "HSE06": 43.2}, "static_permittivity's_principal_values": {"r²SCAN+rVV10": [18.5, 60.0, 85.7], "r²SCAN": [18.9, 61.9, 67.8], "PBEsol": [20.1, 58.5, 73.8], "LDA": [19.7, 58.4, 72.8], "HSE06": [19.3, 53.5, 56.9]}, "mean_optical_permittivity": {"r²SCAN+rVV10": 4.79, "r²SCAN": 4.75, "PBEsol": 5.2, "LDA": 5.26, "HSE06": 4.45}, "gap_eV": {"r²SCAN+rVV10": 2.51, "r²SCAN": 2.52, "PBEsol": 2.24, "LDA": 2.21, "HSE06": 3.78}, "lattice_constants_A": {"r²SCAN+rVV10": [5.178, 5.05, 5.049], "r²SCAN": [5.206, 5.061, 5.065], "PBEsol": [5.172, 5.049, 5.052], "LDA": [5.109, 5.006, 5.007], "HSE06": [5.198, 5.063, 5.068]}, "share_of_Hf_and_Zr_with_eight_bonds_of_those_that_vacancies_allow": {"r²SCAN+rVV10": 0.8, "r²SCAN": 0.7, "PBEsol": 0.73, "LDA": 0.8, "HSE06": 0.7}, "no_value": {"r²SCAN+rVV10": "It's unstable against some strain, so nothing that rests on its stiffness is given."}, "what_explains_them_in_r²SCAN+rVV10": {"volume_per_cation_site_A3": 33.01, "density_g_per_cm3": 10.217, "by_element": {"Mg": {"coordination": 5.6, "bond_A": 2.127, "bader_charge_e": 1.77, "mean_born_charge_e": 2.32, "shift_against_O_pm_per_MV_per_cm": 3.25}, "Hf": {"coordination": 6.6, "bond_A": 2.133, "bader_charge_e": 2.74, "mean_born_charge_e": 5.27, "shift_against_O_pm_per_MV_per_cm": 2.63}, "Mo": {"coordination": 4.0, "bond_A": 1.8, "bader_charge_e": 2.81, "mean_born_charge_e": 5.76, "shift_against_O_pm_per_MV_per_cm": 2.22}, "O": {"coordination": 3.2, "bond_A": 2.113, "bader_charge_e": -1.36, "mean_born_charge_e": -2.6}}, "largest_shear_stress_that_the_held_shape_leaves_GPa": 0.5, "anions'_mean_tetragonal_shift_along_a_b_c_A": [0.28, 0.03, 0.04], "effective_polar_frequency_per_cm": 178, "ions'_part_of_the_permittivity_33": {"linear": 63.0, "between fields of ±1 MV/cm": 63.1}}}, "monoclinic (P2₁/c)": {"mean_static_permittivity": {"r²SCAN+rVV10": 18.1, "r²SCAN": 18.4, "PBEsol": 19.1, "LDA": 18.2, "HSE06": 17.8}, "static_permittivity's_principal_values": {"r²SCAN+rVV10": [14.6, 18.9, 20.7], "r²SCAN": [15.0, 19.2, 21.1], "PBEsol": [15.5, 19.8, 21.9], "LDA": [14.8, 18.9, 21.0], "HSE06": [14.6, 18.4, 20.3]}, "mean_optical_permittivity": {"r²SCAN+rVV10": 4.7, "r²SCAN": 4.65, "PBEsol": 5.09, "LDA": 5.13, "HSE06": 4.33}, "Hill_bulk_and_shear_moduli_GPa": {"r²SCAN+rVV10": [183, 100]}, "gap_eV": {"r²SCAN+rVV10": 1.89, "r²SCAN": 1.88, "PBEsol": 1.62, "LDA": 1.63, "HSE06": 3.03}, "lattice_constants_A": {"r²SCAN+rVV10": [5.253, 5.082, 5.172], "r²SCAN": [5.291, 5.106, 5.169], "PBEsol": [5.265, 5.089, 5.166], "LDA": [5.207, 5.04, 5.13], "HSE06": [5.301, 5.119, 5.161]}, "what_explains_them_in_r²SCAN+rVV10": {"angles_deg": [90.0, 90.0, 99.2], "volume_per_cation_site_A3": 34.07, "density_g_per_cm3": 9.898, "by_element": {"Mg": {"coordination": 6.0, "bond_A": 2.13, "bader_charge_e": 1.78, "mean_born_charge_e": 2.39, "shift_against_O_pm_per_MV_per_cm": 0.62}, "Hf": {"coordination": 6.7, "bond_A": 2.122, "bader_charge_e": 2.72, "mean_born_charge_e": 5.16, "shift_against_O_pm_per_MV_per_cm": 0.51}, "Mo": {"coordination": 6.0, "bond_A": 1.96, "bader_charge_e": 2.85, "mean_born_charge_e": 6.31, "shift_against_O_pm_per_MV_per_cm": 0.55}, "O": {"coordination": 3.4, "bond_A": 2.116, "bader_charge_e": -1.35, "mean_born_charge_e": -2.55}}, "largest_shear_stress_that_the_held_shape_leaves_GPa": 0.2, "effective_polar_frequency_per_cm": 341, "ions'_part_of_the_permittivity_33": {"linear": 14.1, "between fields of ±1 MV/cm": 14.1}}}}, "changes": {"from": "HfO2, stress-free", "the polar phase's mean static permittivity": {"r²SCAN+rVV10": 1.3, "r²SCAN": 1.5, "PBEsol": 1.3, "LDA": 1.1, "HSE06": 1.8, "methods_agree_on_the_sign": "yes"}, "the polar phase's e33, in C/m²": {"r²SCAN+rVV10": -0.07, "r²SCAN": -0.19, "PBEsol": -0.07, "LDA": -0.01, "HSE06": -0.31, "methods_agree_on_the_sign": "too close to tell"}, "the polar phase's d33 with its plane clamped, in pm/V": {"r²SCAN+rVV10": -0.33, "r²SCAN": -0.63, "PBEsol": -0.32, "LDA": -0.14, "HSE06": -1.0, "methods_agree_on_the_sign": "yes"}, "the tetragonal phase's mean static permittivity": {"r²SCAN+rVV10": -24.8, "r²SCAN": -72.6, "PBEsol": -34.6, "LDA": -5.9, "HSE06": -38.1, "methods_agree_on_the_sign": "yes"}, "the monoclinic phase's mean static permittivity": {"r²SCAN+rVV10": 0.8, "r²SCAN": 0.8, "PBEsol": 0.9, "LDA": 0.7, "HSE06": 0.8, "methods_agree_on_the_sign": "yes"}}, "r²SCAN+rVV10_structure_of_the_polar_phase": {"cell_A": [[10.454, 0.0, 0.0], [0.0, 10.018, 0.0], [0.0, 0.0, 10.078]], "fractional_positions": {"Mg": "0.9843 0.9969 0.9940", "Hf": "0.9821 0.9905 0.5019; 0.0174 0.7631 0.7537; 0.0149 0.7630 0.2485; 0.9851 0.4910 0.0000; 0.9863 0.4907 0.4981; 0.0180 0.2532 0.7473; 0.0177 0.2534 0.2441; 0.7694 0.9887 0.7540; 0.7701 0.9931 0.2481; 0.7401 0.7641 0.0090; 0.7329 0.7607 0.5001; 0.7667 0.4916 0.2485; 0.7329 0.2524 0.0031; 0.7364 0.2572 0.4977; 0.4849 0.9893 0.9996; 0.4832 0.9940 0.5000; 0.5104 0.7607 0.7463; 0.5163 0.7601 0.2504; 0.4827 0.4922 0.0018; 0.4824 0.4946 0.4978; 0.5163 0.2570 0.7521; 0.5150 0.2596 0.2511; 0.2635 0.9895 0.7534; 0.2650 0.9898 0.2484; 0.2310 0.7616 0.0010; 0.2307 0.7585 0.4990; 0.2666 0.4895 0.7505; 0.2644 0.4915 0.2490; 0.2302 0.2548 0.0013; 0.2349 0.2580 0.4985", "Mo": "0.7683 0.4896 0.7514", "O": "0.8654 0.8438 0.8719; 0.8813 0.8527 0.6252; 0.8672 0.8561 0.3775; 0.8773 0.8499 0.1292; 0.9285 0.5799 0.8078; 0.8106 0.5841 0.5806; 0.9313 0.5918 0.3225; 0.8163 0.5874 0.0661; 0.8560 0.3614 0.8673; 0.8840 0.3574 0.6264; 0.8659 0.3564 0.3737; 0.8837 0.3549 0.1206; 0.9309 0.0908 0.8128; 0.8138 0.0882 0.5696; 0.9335 0.0909 0.3241; 0.8158 0.0906 0.0731; 0.6186 0.8820 0.8754; 0.6321 0.8959 0.6261; 0.6172 0.8943 0.3768; 0.6313 0.8983 0.1265; 0.6902 0.6393 0.8070; 0.5646 0.6629 0.5672; 0.6840 0.6600 0.3200; 0.5697 0.6603 0.0681; 0.6217 0.4003 0.8712; 0.6451 0.3994 0.6321; 0.6162 0.3959 0.3783; 0.6320 0.3940 0.1254; 0.6807 0.1567 0.8233; 0.5655 0.1664 0.5686; 0.6834 0.1620 0.3188; 0.5635 0.1621 0.0680; 0.3673 0.8530 0.8747; 0.3812 0.8553 0.6252; 0.3664 0.8550 0.3754; 0.3855 0.8542 0.1243; 0.4364 0.5901 0.8190; 0.3154 0.5910 0.5706; 0.4331 0.5901 0.3189; 0.3171 0.5902 0.0690; 0.3690 0.3544 0.8752; 0.3883 0.3574 0.6247; 0.3662 0.3567 0.3750; 0.3814 0.3543 0.1257; 0.4357 0.0861 0.8170; 0.3153 0.0891 0.5693; 0.4349 0.0895 0.3198; 0.3181 0.0863 0.0667; 0.1192 0.8952 0.8765; 0.1307 0.8945 0.6268; 0.1160 0.8965 0.3775; 0.1381 0.8868 0.1313; 0.1793 0.6558 0.8206; 0.0628 0.6610 0.5692; 0.1819 0.6592 0.3210; 0.0634 0.6591 0.0676; 0.1133 0.3921 0.8737; 0.1363 0.3953 0.6231; 0.1158 0.3936 0.3732; 0.1323 0.3987 0.1232; 0.1869 0.1627 0.8158; 0.0656 0.1619 0.5673; 0.1860 0.1608 0.3187; 0.0701 0.1606 0.0711"}}, "notes_on_the_results": {"doubts": ["In r²SCAN, PBEsol and HSE06 the tetragonal cell has distorted with the cell's own period, and only 70 to 73% of the Hf and Zr that could have eight bonds keep them. That can halve its permittivity.", "In r²SCAN+rVV10 the tetragonal cell would deform if it were wholly free, so its permittivity is only that of a held cell. The other methods weren't tested for that."]}, "run_times": ["one phase's search with PET-MAD, and its r²SCAN+rVV10 relaxations in our DFT code, 6 runs (96 atoms): 245 to 556 s each on 8 vCPUs (AMD EPYC, Intel Xeon).", "r²SCAN+rVV10 relaxations and responses to fields and strains, for 3 phases, in our DFT code (96 atoms): 4,669 s on 16 vCPUs (AMD EPYC).", "the phases relaxed again in r²SCAN, in our DFT code, with steps from PET-MAD (96 atoms): 405 s on 8 vCPUs (AMD EPYC).", "r²SCAN relaxations and responses to fields and strains, for 3 phases, in our DFT code (96 atoms): 2,308 s on 16 vCPUs (AMD EPYC).", "the phases relaxed again in PBEsol, in our DFT code, with steps from PET-MAD (96 atoms): 267 s on 8 vCPUs (Intel Xeon).", "PBEsol relaxations and responses to fields and strains, for 3 phases, in our DFT code (96 atoms): 2,231 s on 16 vCPUs (Intel Xeon).", "the phases relaxed again in LDA, in our DFT code, with steps from PET-MAD (96 atoms): 184 s on 8 vCPUs (AMD EPYC).", "LDA relaxations and responses to fields and strains, for 3 phases, in our DFT code (96 atoms): 1,981 s on 16 vCPUs (AMD EPYC).", "HSE06 relaxations and responses to fields and strains, for 3 phases, in our DFT code (96 atoms): 551 s on one H100."]}